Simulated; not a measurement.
{"series": "HfO2 with 2n Y on cation sites and n W on cation sites, in a cell of 32 formula units, stress-free", "what_changes": "the number n", "about": "These values are gathered from the members' own records, and the series may have further members that aren't given here. A pair of members is compared in the methods that have both. The methods disagree on it if two put it in opposite orders, each by more than any stated margin, and it's otherwise too close to tell if one is within that margin. Signs are counted likewise. A percentage is null where the mean size is within the margin. Agreement between methods doesn't show that they're right.", "quantities": [{"quantity": "the monoclinic (P2₁/c) phase's energy over the polar phase's, in meV per formula unit", "methods_and_checks": ["DFT, from structures that the learned potential PET-MAD proposed. Each semilocal functional has its own relaxations, and any other method is a single point on those of r²SCAN+rVV10. The nearest checks against measurements follow, for r²SCAN+rVV10. The tetragonal phase's energy over the monoclinic's at 0 K, against the heats of that change in hot HfO2 and ZrO2: 28% too high on 2 values (mark 30%); the change is 98% off. This missed our marks. Whether the dopants with which one lab found a high remanent polarisation (Y, La, Sr, Ba, Nd, Sm and Er) favour polar over monoclinic HfO2, at 6.25%, more than those with a low one (Al, Ga, In, Mg, Co and Ni): 42 of 42 pairs go the right way. This met our marks. The order within either group wasn't tested. Which way HfO2's phases move with more Y, Sr, Ba, Mg or Ce, against experiment: 5 of 6 go the right way. This met our marks. The wrong one is Mg's."], "members": [{"member": "n = 0 (Hf32O64)", "r²SCAN+rVV10": -44.2, "r²SCAN": -61.7, "PBEsol": -60.8, "LDA": -49.6, "HSE06": -69.3, "RPA@r²SCAN": -45.1}, {"member": "n = 1 (Hf29Y2WO64)", "r²SCAN+rVV10": -35.5, "r²SCAN": -52.3, "PBEsol": -52.3, "LDA": -41.1, "HSE06": -60.3}, {"member": "n = 2 (Hf26Y4W2O64)", "r²SCAN+rVV10": -35.4, "r²SCAN": -49.6, "PBEsol": -52.7, "LDA": -43.8, "HSE06": -57.4}], "agreement": {"margin": 2.0, "all methods": {"on_each_member's_sign": {"agree": 3, "disagree": 0}, "on_each_pair's_order": {"agree": 2, "disagree": 1}}, "r²SCAN against r²SCAN+rVV10": {"on_each_member's_sign": {"agree": 3, "disagree": 0}, "on_each_pair's_order": {"agree": 2, "disagree": 0, "too_close_to_tell": 1}, "mean_difference": -16.2, "mean_absolute_difference_as_percent_of_the_mean_size": 42.1, "mean_absolute_difference_in_changes_between_members_as_percent_of_their_mean_size": 37.5}, "PBEsol against r²SCAN+rVV10": {"on_each_member's_sign": {"agree": 3, "disagree": 0}, "on_each_pair's_order": {"agree": 2, "disagree": 0, "too_close_to_tell": 1}, "mean_difference": -16.9, "mean_absolute_difference_as_percent_of_the_mean_size": 44.0, "mean_absolute_difference_in_changes_between_members_as_percent_of_their_mean_size": 8.0}, "LDA against r²SCAN+rVV10": {"on_each_member's_sign": {"agree": 3, "disagree": 0}, "on_each_pair's_order": {"agree": 2, "disagree": 0, "too_close_to_tell": 1}, "mean_difference": -6.47, "mean_absolute_difference_as_percent_of_the_mean_size": 16.9, "mean_absolute_difference_in_changes_between_members_as_percent_of_their_mean_size": 34.1}, "HSE06 against r²SCAN+rVV10": {"on_each_member's_sign": {"agree": 3, "disagree": 0}, "on_each_pair's_order": {"agree": 2, "disagree": 0, "too_close_to_tell": 1}, "mean_difference": -24.0, "mean_absolute_difference_as_percent_of_the_mean_size": 62.5, "mean_absolute_difference_in_changes_between_members_as_percent_of_their_mean_size": 35.2}}}, {"quantity": "the tetragonal (P4₂/nmc) phase's energy over the polar phase's, in meV per formula unit", "methods_and_checks": ["DFT, from structures that the learned potential PET-MAD proposed. Each semilocal functional has its own relaxations, and any other method is a single point on those of r²SCAN+rVV10. The nearest checks against measurements follow, for r²SCAN+rVV10. The tetragonal phase's energy over the monoclinic's at 0 K, against the heats of that change in hot HfO2 and ZrO2: 28% too high on 2 values (mark 30%); the change is 98% off. This missed our marks. Whether the dopants with which one lab found a high remanent polarisation (Y, La, Sr, Ba, Nd, Sm and Er) favour polar over monoclinic HfO2, at 6.25%, more than those with a low one (Al, Ga, In, Mg, Co and Ni): 42 of 42 pairs go the right way. This met our marks. The order within either group wasn't tested. Which way HfO2's phases move with more Y, Sr, Ba, Mg or Ce, against experiment: 5 of 6 go the right way. This met our marks. The wrong one is Mg's."], "members": [{"member": "n = 0 (Hf32O64)", "r²SCAN+rVV10": 81.3, "r²SCAN": 82.7, "PBEsol": 75.3, "LDA": 68.3, "HSE06": 77.2, "RPA@r²SCAN": 74.4}, {"member": "n = 1 (Hf29Y2WO64)", "note": "Its own record lists a doubt. Of the Hf and Zr that could have eight bonds in the tetragonal cell, fewer keep them in PBEsol (38%) and LDA (41%) than in r²SCAN+rVV10 (72%). So that cell has distorted there, and part of the difference between the functionals is one of structure.", "r²SCAN+rVV10": 50.2, "r²SCAN": 49.4, "LDA": 31.1, "HSE06": 43.7}, {"member": "n = 2 (Hf26Y4W2O64)", "note": "Its own record lists a doubt. The cell that is listed as tetragonal is so only on average. It has distorted with the cell's own period, and only 35% of the Hf and Zr that could have eight bonds keep them. An undistorted tetragonal phase would lie higher.", "r²SCAN+rVV10": -0.8, "r²SCAN": 0.5, "PBEsol": -1.4, "LDA": -5.5, "HSE06": -6.4}]}, {"quantity": "the polar phase's gap, in eV", "methods_and_checks": ["DFT, from structures that the learned potential PET-MAD proposed. Each semilocal functional has its own relaxations, and any other method is a single point on those of r²SCAN+rVV10. The gap counts a defect's level. The nearest checks against measurements follow. The HSE06 gap, against a film of Hf0.5Zr0.5O2: 6% too high on 1 value (mark 10%). This met our marks."], "members": [{"member": "n = 0 (Hf32O64)", "r²SCAN+rVV10": 4.98, "r²SCAN": 4.98, "PBEsol": 4.38, "LDA": 4.37, "HSE06": 6.14, "G₀W₀@r²SCAN": 6.47}, {"member": "n = 1 (Hf29Y2WO64)", "r²SCAN+rVV10": 2.88, "r²SCAN": 2.9, "PBEsol": 2.52, "LDA": 2.49, "HSE06": 3.94}, {"member": "n = 2 (Hf26Y4W2O64)", "r²SCAN+rVV10": 2.72, "r²SCAN": 2.75, "PBEsol": 2.35, "LDA": 2.31, "HSE06": 3.75}], "agreement": {"margin": 0.03, "all methods": {"on_each_member's_sign": {"agree": 3, "disagree": 0}, "on_each_pair's_order": {"agree": 3, "disagree": 0}}, "r²SCAN against r²SCAN+rVV10": {"on_each_member's_sign": {"agree": 3, "disagree": 0}, "on_each_pair's_order": {"agree": 3, "disagree": 0}, "mean_difference": 0.0167, "mean_absolute_difference_as_percent_of_the_mean_size": 0.5, "mean_absolute_difference_in_changes_between_members_as_percent_of_their_mean_size": 1.3}, "PBEsol against r²SCAN+rVV10": {"on_each_member's_sign": {"agree": 3, "disagree": 0}, "on_each_pair's_order": {"agree": 3, "disagree": 0}, "mean_difference": -0.443, "mean_absolute_difference_as_percent_of_the_mean_size": 12.6, "mean_absolute_difference_in_changes_between_members_as_percent_of_their_mean_size": 10.6}, "LDA against r²SCAN+rVV10": {"on_each_member's_sign": {"agree": 3, "disagree": 0}, "on_each_pair's_order": {"agree": 3, "disagree": 0}, "mean_difference": -0.47, "mean_absolute_difference_as_percent_of_the_mean_size": 13.3, "mean_absolute_difference_in_changes_between_members_as_percent_of_their_mean_size": 9.7}, "HSE06 against r²SCAN+rVV10": {"on_each_member's_sign": {"agree": 3, "disagree": 0}, "on_each_pair's_order": {"agree": 3, "disagree": 0}, "mean_difference": 1.08, "mean_absolute_difference_as_percent_of_the_mean_size": 30.7, "mean_absolute_difference_in_changes_between_members_as_percent_of_their_mean_size": 5.8}}}, {"quantity": "the barrier to uniform reversal by the tetragonal structure, in meV per formula unit", "methods_and_checks": ["DFT, from structures that the learned potential PET-MAD proposed. Each semilocal functional has its own relaxations, and any other method is a single point on those of r²SCAN+rVV10. A barrier is its top over the starting state, so it leaves out the larger climb from any lower structure on the way. Barriers have no measured values. The nearest checks against measurements follow, for r²SCAN+rVV10. The steepest slope of a uniform reversal's energy against its polarisation, on the route where it's least, against the coercive fields along c of (111) HfO2 films with Ce, Y or Zr: 7.7 times as large on 5 values (mark 50%). This missed our marks. Films switch by nuclei and moving walls."], "members": [{"member": "n = 0 (Hf32O64)", "r²SCAN+rVV10": 85.6, "r²SCAN": 84.6, "PBEsol": 79.8, "LDA": 78.9, "HSE06": 80.2, "RPA@r²SCAN": 83.9}, {"member": "n = 1 (Hf29Y2WO64)", "r²SCAN+rVV10": 64.3, "r²SCAN": 61.8, "PBEsol": 60.1, "LDA": 60.3, "HSE06": 58.5}, {"member": "n = 2 (Hf26Y4W2O64)", "note": "Its own record lists a doubt. The free path reaches the same state as the route by the tetragonal structure over a lower top whose rows are also in step, so that band's barrier may be only an upper bound. The rest of the free path needn't be uniform, though.", "r²SCAN": 32.3, "PBEsol": 36.3, "LDA": 42.0, "HSE06": 27.1}]}, {"quantity": "the barrier to uniform reversal across the cation planes, in meV per formula unit", "methods_and_checks": ["DFT, from structures that the learned potential PET-MAD proposed. Each semilocal functional has its own relaxations, and any other method is a single point on those of r²SCAN+rVV10. A barrier is its top over the starting state, so it leaves out the larger climb from any lower structure on the way. Barriers have no measured values. The nearest checks against measurements follow, for r²SCAN+rVV10. The steepest slope of a uniform reversal's energy against its polarisation, on the route where it's least, against the coercive fields along c of (111) HfO2 films with Ce, Y or Zr: 7.7 times as large on 5 values (mark 50%). This missed our marks. Films switch by nuclei and moving walls."], "members": [{"member": "n = 0 (Hf32O64)", "r²SCAN+rVV10": 167.7, "r²SCAN": 182.0, "PBEsol": 170.5, "LDA": 166.2, "HSE06": 200.1, "RPA@r²SCAN": 180.2}, {"member": "n = 1 (Hf29Y2WO64)", "r²SCAN+rVV10": 162.6, "r²SCAN": 175.7, "PBEsol": 163.9, "LDA": 160.7, "HSE06": 193.2}, {"member": "n = 2 (Hf26Y4W2O64)", "r²SCAN+rVV10": 174.8, "r²SCAN": 189.6, "PBEsol": 172.5, "LDA": 166.4, "HSE06": 205.3}], "agreement": {"margin": 2.0, "all methods": {"on_each_member's_sign": {"agree": 3, "disagree": 0}, "on_each_pair's_order": {"agree": 2, "disagree": 0, "too_close_to_tell": 1}}, "r²SCAN against r²SCAN+rVV10": {"on_each_member's_sign": {"agree": 3, "disagree": 0}, "on_each_pair's_order": {"agree": 3, "disagree": 0}, "mean_difference": 14.1, "mean_absolute_difference_as_percent_of_the_mean_size": 8.4, "mean_absolute_difference_in_changes_between_members_as_percent_of_their_mean_size": 13.9}, "PBEsol against r²SCAN+rVV10": {"on_each_member's_sign": {"agree": 3, "disagree": 0}, "on_each_pair's_order": {"agree": 2, "disagree": 0, "too_close_to_tell": 1}, "mean_difference": 0.6, "mean_absolute_difference_as_percent_of_the_mean_size": 1.3, "mean_absolute_difference_in_changes_between_members_as_percent_of_their_mean_size": 41.8}, "LDA against r²SCAN+rVV10": {"on_each_member's_sign": {"agree": 3, "disagree": 0}, "on_each_pair's_order": {"agree": 2, "disagree": 0, "too_close_to_tell": 1}, "mean_difference": -3.93, "mean_absolute_difference_as_percent_of_the_mean_size": 2.3, "mean_absolute_difference_in_changes_between_members_as_percent_of_their_mean_size": 56.6}, "HSE06 against r²SCAN+rVV10": {"on_each_member's_sign": {"agree": 3, "disagree": 0}, "on_each_pair's_order": {"agree": 3, "disagree": 0}, "mean_difference": 31.2, "mean_absolute_difference_as_percent_of_the_mean_size": 18.5, "mean_absolute_difference_in_changes_between_members_as_percent_of_their_mean_size": 15.6}}}, {"quantity": "the barrier on the lowest free path found, in meV per formula unit", "methods_and_checks": ["DFT, from structures that the learned potential PET-MAD proposed. Each semilocal functional has its own relaxations, and any other method is a single point on those of r²SCAN+rVV10. A barrier is its top over the starting state, so it leaves out the larger climb from any lower structure on the way. On a free path the rows of atoms needn't reverse in step, so its barrier depends on the cell's size. The main method is r²SCAN+rVV10. The other methods have only the saddle that is highest in the main one. Barriers have no measured values. The nearest checks against measurements follow, for r²SCAN+rVV10. The steepest slope of a uniform reversal's energy against its polarisation, on the route where it's least, against the coercive fields along c of (111) HfO2 films with Ce, Y or Zr: 7.7 times as large on 5 values (mark 50%). This missed our marks. Films switch by nuclei and moving walls."], "members": [{"member": "n = 0 (Hf32O64)", "r²SCAN+rVV10": 60.9, "r²SCAN": 65.4, "PBEsol": 60.0, "LDA": 59.7}, {"member": "n = 1 (Hf29Y2WO64)", "note": "Its own record lists a doubt. In LDA no saddle was found near the free path's top, so it has no value there.", "r²SCAN+rVV10": 52.0, "r²SCAN": 49.2, "PBEsol": 48.1, "HSE06": 43.2}, {"member": "n = 2 (Hf26Y4W2O64)", "note": "Its rows are in step at its top. Its own record lists a doubt. On the free path HSE06 has only a point at the r²SCAN+rVV10 top, and is much lower there. Its own top may lie elsewhere on that path and be higher. The free path's top lies at 0.51 eV a cell in PET-MAD and 0.92 in r²SCAN+rVV10, where an atom has moved 0.07 Å from the path. So the search is a poor guide here, and it wasn't tested that this saddle still joins the two states.", "r²SCAN+rVV10": 28.8, "r²SCAN": 22.5, "PBEsol": 27.2, "LDA": 34.2, "HSE06": 16.6}]}, {"quantity": "the polarisation that reverses by the tetragonal structure, in μC/cm²", "methods_and_checks": ["DFT, from structures that the learned potential PET-MAD proposed. Each semilocal functional has its own relaxations, and any other method is a single point on those of r²SCAN+rVV10. The nearest checks against measurements follow, for r²SCAN+rVV10. The polarisation by the tetragonal route, against spontaneous ones inferred from Y-doped HfO2 films: 12% off on 3 values (mark 20%). This met our marks. That polarisation, against √3 times the remanent one of (111) HfO2 films with Ce, Y or Zr: 2.1 times as large on 5 values (mark 20%); the changes are 46% off; 2 of 2 go the right way. This missed our marks. A remanent value counts only the part of a film that is polar and switches."], "members": [{"member": "n = 0 (Hf32O64)", "r²SCAN+rVV10": 53.9, "r²SCAN": 52.2, "PBEsol": 54.4, "LDA": 56.9}, {"member": "n = 1 (Hf29Y2WO64)", "r²SCAN+rVV10": 53.1, "r²SCAN": 50.9, "PBEsol": 53.3, "LDA": 55.9}, {"member": "n = 2 (Hf26Y4W2O64)", "r²SCAN+rVV10": 49.7, "r²SCAN": 46.7, "PBEsol": 49.9, "LDA": 53.1}], "agreement": {"margin": 0.3, "all methods": {"on_each_member's_sign": {"agree": 3, "disagree": 0}, "on_each_pair's_order": {"agree": 3, "disagree": 0}}, "r²SCAN against r²SCAN+rVV10": {"on_each_member's_sign": {"agree": 3, "disagree": 0}, "on_each_pair's_order": {"agree": 3, "disagree": 0}, "mean_difference": -2.3, "mean_absolute_difference_as_percent_of_the_mean_size": 4.4, "mean_absolute_difference_in_changes_between_members_as_percent_of_their_mean_size": 31.0}, "PBEsol against r²SCAN+rVV10": {"on_each_member's_sign": {"agree": 3, "disagree": 0}, "on_each_pair's_order": {"agree": 3, "disagree": 0}, "mean_difference": 0.3, "mean_absolute_difference_as_percent_of_the_mean_size": 0.6, "mean_absolute_difference_in_changes_between_members_as_percent_of_their_mean_size": 7.1}, "LDA against r²SCAN+rVV10": {"on_each_member's_sign": {"agree": 3, "disagree": 0}, "on_each_pair's_order": {"agree": 3, "disagree": 0}, "mean_difference": 3.07, "mean_absolute_difference_as_percent_of_the_mean_size": 5.9, "mean_absolute_difference_in_changes_between_members_as_percent_of_their_mean_size": 14.3}}}, {"quantity": "the polarisation that reverses across the cation planes, in μC/cm²", "methods_and_checks": ["DFT, from structures that the learned potential PET-MAD proposed. Each semilocal functional has its own relaxations, and any other method is a single point on those of r²SCAN+rVV10. The nearest checks against measurements follow, for r²SCAN+rVV10. The polarisation by the tetragonal route, against spontaneous ones inferred from Y-doped HfO2 films: 12% off on 3 values (mark 20%). This met our marks. That polarisation, against √3 times the remanent one of (111) HfO2 films with Ce, Y or Zr: 2.1 times as large on 5 values (mark 20%); the changes are 46% off; 2 of 2 go the right way. This missed our marks. A remanent value counts only the part of a film that is polar and switches."], "members": [{"member": "n = 0 (Hf32O64)", "r²SCAN+rVV10": 68.2, "r²SCAN": 69.3, "PBEsol": 67.7, "LDA": 67.4}, {"member": "n = 1 (Hf29Y2WO64)", "r²SCAN+rVV10": 68.0, "r²SCAN": 69.5, "PBEsol": 67.9, "LDA": 67.5}, {"member": "n = 2 (Hf26Y4W2O64)", "r²SCAN+rVV10": 70.8, "r²SCAN": 72.9, "PBEsol": 70.6, "LDA": 69.7}], "agreement": {"margin": 0.3, "all methods": {"on_each_member's_sign": {"agree": 3, "disagree": 0}, "on_each_pair's_order": {"agree": 2, "disagree": 0, "too_close_to_tell": 1}}, "r²SCAN against r²SCAN+rVV10": {"on_each_member's_sign": {"agree": 3, "disagree": 0}, "on_each_pair's_order": {"agree": 2, "disagree": 0, "too_close_to_tell": 1}, "mean_difference": 1.57, "mean_absolute_difference_as_percent_of_the_mean_size": 2.3, "mean_absolute_difference_in_changes_between_members_as_percent_of_their_mean_size": 35.7}, "PBEsol against r²SCAN+rVV10": {"on_each_member's_sign": {"agree": 3, "disagree": 0}, "on_each_pair's_order": {"agree": 2, "disagree": 0, "too_close_to_tell": 1}, "mean_difference": -0.267, "mean_absolute_difference_as_percent_of_the_mean_size": 0.4, "mean_absolute_difference_in_changes_between_members_as_percent_of_their_mean_size": 14.3}, "LDA against r²SCAN+rVV10": {"on_each_member's_sign": {"agree": 3, "disagree": 0}, "on_each_pair's_order": {"agree": 2, "disagree": 0, "too_close_to_tell": 1}, "mean_difference": -0.8, "mean_absolute_difference_as_percent_of_the_mean_size": 1.2, "mean_absolute_difference_in_changes_between_members_as_percent_of_their_mean_size": 21.4}}}]}